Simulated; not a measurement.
{"material": "Y₀.₅Bi₀.₅Sc₀.₇₅In₀.₂₅O₃/LaAl₀.₅In₀.₅O₃ on Y₀.₅Bi₀.₅Sc₀.₇₅In₀.₂₅O₃(001)", "family": "junctions of perovskite oxides", "design": {"substrate": "Y0.5Bi0.5Sc0.75In0.25O3", "face": "001", "first": "Y0.5Bi0.5Sc0.75In0.25O3", "second": "LaAl0.5In0.5O3"}, "junction": "Y₀.₅Bi₀.₅Sc₀.₇₅In₀.₂₅O₃/LaAl₀.₅In₀.₅O₃ on Y₀.₅Bi₀.₅Sc₀.₇₅In₀.₂₅O₃(001)", "structure": "perovskite", "substrate": "Y₀.₅Bi₀.₅Sc₀.₇₅In₀.₂₅O₃", "face": "(001)", "method": {"program": "dft", "version": "0.2.0 for most permittivities and relaxations of superlattices", "settings": "PAW at 520 eV. Each layer is relaxed in r²SCAN as a strained bulk crystal. Its band edges are those of a dielectric-dependent hybrid, which is PBE0 with its share of exact exchange set once to the inverse of the layer's electronic permittivity in r²SCAN. r²SCAN adds the shifts from a finer k-mesh and from spin–orbit coupling. The potentials at the atoms of an r²SCAN superlattice line up the two layers, whose middles are held while the interfaces relax, and the barriers are the mean of its two interfaces'."}, "check_against_measurements": {"summary": "The barrier for holes was compared with five measured junctions (Schafranek et al., 2011; Treske et al., 2015; Baniecki et al., 2017; Kim et al., 2019; Hoffmann et al., 2026), which are too few for a verdict. Two of the five are photoemission values that their authors think 0.3 and 0.4 eV too small, and two more junctions were left out since laboratories disagree. Its mean error was 0.58 eV in a value, more than the measured values' mean size of 0.34 eV, and 0.43 eV in a change between two junctions, which beats predicting no change (0.73 eV) only through one of the five. Two barriers calculated as 1.1 eV were measured as 0.16 and 0.30 eV, and one calculated as −0.54 eV as 0.15 eV. HSE06, which hadn't been chosen beforehand, did better on the same five, with 0.37 eV in a value and 0.16 eV in a change. The barrier for electrons did worse than predicting no change, with a mean error of 1.2 eV on six junctions, whose values were derived from valence offsets and gaps, or from tunnelling fits that their authors call underestimates (Kim et al., 2017 and 2019; Cho et al., 2021). Alloys and the gaps are unchecked.", "properties": {"barrier for holes": {"bar": "missed, with too few cases, an error in a change of 0.43 eV, against a bar of 0.35 and 0.73 for predicting no change, and an error in a value of 0.58 eV, against a bar of 0.17", "least_change_taken_as_resolved": "0.75 eV"}}, "failed": {"barrier for electrons": "an error in a change of 0.83 eV, against a bar of 0.13 and 0.27 for predicting no change"}}, "warnings": "An alloy is one small ordered cell, the interfaces are undoped, and the atoms don't vibrate. Whether a layer could be grown, or would relax its strain, separate or take another structure, is untested. Each bulk layer keeps a centre of inversion, so a ferroelectric is calculated unpolarised. The superlattice's free planes can polarise. In five junctions with a titanate, barring their moves in the plane changed the r²SCAN line-up by up to 0.05 eV. Relaxed in the DFT code's r²SCAN, eleven alloys' lattice constants lay from 0.1% below to 0.8% above the interpolated ones, so an alloy's strains can be out by that much. Two B cations in equal amounts are in rock-salt order, whose gap may be far from a random alloy's. The layers share an AO plane at one interface and a BO₂ plane at the other, and the barriers are the mean of the two. Those planes leave no charge even where the cations' valences differ, so any electron gas is left out.", "definitions": "The barrier for electrons is the second layer's conduction edge less the first's, and that for holes is the first's valence edge less the second's. Of the four methods, the last is the result, and the only one that the check against measurements speaks of. The substrate only sets the lattice in the plane. Strain is positive under tension, against a lattice that in an alloy is interpolated linearly between calculated ones.", "barriers_from_the_first_layer_into_the_second_eV": {"r²SCAN": {"electrons": 0.462, "holes": 0.455}, "HSE06": {"electrons": 0.412, "holes": 0.698}, "dielectric-dependent hybrid": {"electrons": 0.492, "holes": 0.836}, "that hybrid with spin–orbit coupling": {"electrons": 1.168, "holes": 0.823}}, "calculated_alignment": "straddling (type I)", "layers": [{"material": "Y₀.₅Bi₀.₅Sc₀.₇₅In₀.₂₅O₃", "is_an_ordered_model_of_an_alloy": true, "strains_along_the_cell_vectors_in_the_plane_percent": [0.0, 0.0], "principal_strains_in_the_plane_percent": [0.0, 0.0], "strain_along_the_growth_percent": 0.0, "mean_bonds_A": {"In–O": 2.166, "Sc–O": 2.112}, "mean_B_O_B_angles_degrees": {"in the plane": 141.6, "across the plane": 138.9}, "electronic_permittivity_r2scan": 5.09, "share_of_exact_exchange": 0.196, "orbitals_of_the_edges_r2scan": {"valence": {"O 2p": 0.814, "Sc 3d": 0.013, "Y 4d": 0.013, "Bi 6s": 0.142, "Bi 6p": 0.009}, "conduction": {"O 2s": 0.076, "O 2p": 0.124, "In 5s": 0.009, "In 5p": 0.023, "Sc 4s": 0.005, "Sc 3d": 0.239, "Y 5s": 0.006, "Y 4d": 0.105, "Bi 6p": 0.408}}, "gap_eV": {"r²SCAN": 3.748, "HSE06": 4.505, "dielectric-dependent hybrid": 4.814, "that hybrid with spin–orbit coupling": 4.15}, "structure_before_relaxing_A": {"symbols": ["O", "O", "O", "O", "O", "O", "O", "O", "O", "O", "O", "O", "In", "Sc", "Sc", "Sc", "Y", "Bi", "Y", "Bi"], "cell": [[5.66, 0.0, 0.0], [0.0, 5.66, 0.0], [0.0, 0.0, 8.005]], "positions": [[1.2735, 1.5565, -0.200111], [4.1035, 1.2735, 0.200111], [1.5565, 4.3865, -0.200111], [4.3865, 4.1035, 0.200111], [0.283019, 0.0, 2.00125], [2.546981, 2.83, 2.00125], [1.2735, 1.5565, 4.202611], [4.1035, 1.2735, 3.802389], [1.5565, 4.3865, 4.202611], [4.3865, 4.1035, 3.802389], [-0.283019, 0.0, 6.00375], [3.113019, 2.83, 6.00375], [0.0, 0.0, 0.0], [2.83, 2.83, 0.0], [0.0, 0.0, 4.0025], [2.83, 2.83, 4.0025], [2.83, 0.0, 2.00125], [0.0, 2.83, 2.00125], [2.83, 0.0, 6.00375], [0.0, 2.83, 6.00375]]}, "structure_after_relaxing_A": {"symbols": ["O", "O", "O", "O", "O", "O", "O", "O", "O", "O", "O", "O", "In", "Sc", "Sc", "Sc", "Y", "Bi", "Y", "Bi"], "cell": [[5.66, 0.0, 0.0], [0.0, 5.66, 0.0], [0.012288, -0.003902, 8.005184]], "positions": [[1.147493, 1.730633, 7.451608], [3.832092, 1.070091, 0.499157], [1.840196, 4.586007, 7.506027], [4.524795, 3.925466, 0.553577], [0.740264, 0.186246, 2.037143], [2.165911, 3.144043, 2.006382], [1.133618, 1.701755, 4.534516], [3.880447, 1.061272, 3.538633], [1.791842, 4.594826, 4.466552], [4.53867, 3.954343, 3.470668], [4.932024, -0.190147, 5.968042], [3.506377, 2.512055, 5.998802], [-0.0, 0.0, 0.0], [2.83, 2.83, 0.0], [0.006144, -0.001951, 4.002592], [2.836144, 2.828049, 4.002592], [2.900954, -0.29945, 2.02269], [-0.074427, 2.61099, 2.015761], [2.771334, 0.295548, 5.982494], [0.086715, 3.045109, 5.989424]]}}, {"material": "LaAl₀.₅In₀.₅O₃", "is_an_ordered_model_of_an_alloy": true, "strains_along_the_cell_vectors_in_the_plane_percent": [1.05, 1.05], "principal_strains_in_the_plane_percent": [1.05, 1.05], "strain_along_the_growth_percent": -0.56, "mean_bonds_A": {"In–O": 2.159, "Al–O": 1.933}, "mean_B_O_B_angles_degrees": {"in the plane": 154.1, "across the plane": 151.5}, "electronic_permittivity_r2scan": 4.39, "share_of_exact_exchange": 0.228, "orbitals_of_the_edges_r2scan": {"valence": {"O 2p": 0.948, "In 4d": 0.012, "La 5p": 0.026, "La 5d": 0.009}, "conduction": {"O 2s": 0.243, "O 2p": 0.139, "In 5s": 0.258, "Al 3s": 0.069, "La 5s": 0.021, "La 6s": 0.177, "La 5d": 0.022, "La 4f": 0.072}}, "gap_eV": {"r²SCAN": 4.664, "HSE06": 5.616, "dielectric-dependent hybrid": 6.143, "that hybrid with spin–orbit coupling": 6.142}, "structure_before_relaxing_A": {"symbols": ["O", "O", "O", "O", "O", "O", "O", "O", "O", "O", "O", "O", "In", "Al", "Al", "In", "La", "La", "La", "La"], "cell": [[5.66, 0.0, 0.0], [0.0, 5.66, 0.0], [0.0, 0.0, 7.871355]], "positions": [[1.2735, 1.5565, -0.196784], [4.1035, 1.2735, 0.196784], [1.5565, 4.3865, -0.196784], [4.3865, 4.1035, 0.196784], [0.283, 0.0, 1.967839], [2.547, 2.83, 1.967839], [1.2735, 1.5565, 4.132462], [4.1035, 1.2735, 3.738893], [1.5565, 4.3865, 4.132462], [4.3865, 4.1035, 3.738893], [-0.283, 0.0, 5.903516], [3.113, 2.83, 5.903516], [0.0, 0.0, 0.0], [2.83, 2.83, 0.0], [0.0, 0.0, 3.935677], [2.83, 2.83, 3.935677], [2.83, 0.0, 1.967839], [0.0, 2.83, 1.967839], [2.83, 0.0, 5.903516], [0.0, 2.83, 5.903516]]}, "structure_after_relaxing_A": {"symbols": ["O", "O", "O", "O", "O", "O", "O", "O", "O", "O", "O", "O", "In", "Al", "Al", "In", "La", "La", "La", "La"], "cell": [[5.66, 0.0, 0.0], [0.0, 5.66, 0.0], [-0.042648, 0.0, 7.876636]], "positions": [[1.263485, 1.691485, 7.528021], [3.953365, 1.284522, 0.369356], [1.663987, 4.375478, 7.50728], [4.353867, 3.968515, 0.348615], [0.472439, 0.122972, 2.087961], [2.336237, 2.952972, 1.850357], [1.102041, 1.545478, 4.307674], [4.114809, 1.138515, 3.589703], [1.502543, 4.521485, 4.286932], [4.515311, 4.114522, 3.568962], [5.144913, -0.122972, 5.788675], [3.281115, 2.707028, 6.026278], [-0.0, -0.0, -0.0], [2.83, 2.83, -0.0], [-0.021324, -0.0, 3.938318], [2.808676, 2.83, 3.938318], [2.864682, -0.192492, 1.963199], [-0.056006, 2.637508, 1.975119], [2.75267, 0.192492, 5.913437], [0.013358, 3.022492, 5.901517]]}}], "superlattice": {"thicknesses_A": {"LaAl₀.₅In₀.₅O₃": 21.7, "Y₀.₅Bi₀.₅Sc₀.₇₅In₀.₂₅O₃": 26.0}, "atoms_held": [1, 3, 6, 8, 11, 14, 17, 20, 23, 26, 29, 31, 34, 36, 39, 42, 45, 48, 51, 53, 56, 59, 63, 66, 70, 73, 76, 79, 82, 85, 89, 92, 95, 98, 102, 105, 108, 111, 115, 118], "structure_before_relaxing_A": {"symbols": ["O", "O", "O", "O", "O", "O", "O", "O", "O", "O", "O", "O", "O", "O", "O", "O", "O", "O", "O", "O", "O", "O", "O", "O", "O", "O", "O", "O", "O", "O", "O", "O", "O", "In", "In", "In", "Al", "Al", "Al", "Al", "Al", "In", "In", "In", "La", "La", "La", "La", "La", "La", "La", "La", "La", "La", "La", "O", "O", "O", "O", "O", "O", "O", "O", "O", "O", "O", "O", "O", "O", "O", "O", "O", "O", "O", "O", "O", "O", "O", "O", "O", "O", "O", "O", "O", "O", "O", "O", "O", "O", "O", "O", "O", "O", "O", "In", "In", "In", "Sc", "Sc", "Sc", "Sc", "Sc", "Sc", "Sc", "Sc", "Sc", "Sc", "Y", "Y", "Y", "Bi", "Bi", "Bi", "Y", "Y", "Y", "Y", "Bi", "Bi", "Bi"], "cell": [[5.66, 0.0, 0.0], [0.0, 5.66, 0.0], [-0.077346, -0.012682, 47.677597]], "positions": [[1.228787, 1.678804, 47.328982], [1.263485, 1.691485, 7.528021], [1.220837, 1.691485, 15.404657], [3.910717, 1.284522, 8.245992], [3.868069, 1.284522, 16.122628], [1.629289, 4.362797, 47.308241], [1.663987, 4.375478, 7.50728], [1.621339, 4.375478, 15.383916], [4.311219, 3.968515, 8.225251], [4.268571, 3.968515, 16.101887], [0.472439, 0.122972, 2.087961], [0.429791, 0.122972, 9.964597], [0.387143, 0.122972, 17.841233], [2.336237, 2.952972, 1.850357], [2.293589, 2.952972, 9.726993], [2.250941, 2.952972, 17.603629], [1.102041, 1.545478, 4.307674], [1.059393, 1.545478, 12.18431], [1.016745, 1.545478, 20.060946], [4.114809, 1.138515, 3.589703], [4.072161, 1.138515, 11.466339], [4.029513, 1.138515, 19.342975], [1.502543, 4.521485, 4.286932], [1.459895, 4.521485, 12.163568], [1.417247, 4.521485, 20.040204], [4.515311, 4.114522, 3.568962], [4.472663, 4.114522, 11.445598], [4.430015, 4.114522, 19.322234], [5.144913, 5.537028, 5.788675], [5.102265, 5.537028, 13.665311], [3.281115, 2.707028, 6.026278], [3.238467, 2.707028, 13.902914], [3.195819, 2.707028, 21.77955], [-0.0, -0.0, 0.0], [5.617352, -0.0, 7.876636], [5.574704, -0.0, 15.753272], [2.787352, 2.83, 7.876636], [2.744704, 2.83, 15.753272], [5.638676, -0.0, 3.938318], [5.596028, -0.0, 11.814954], [5.55338, -0.0, 19.69159], [2.808676, 2.83, 3.938318], [2.766028, 2.83, 11.814954], [2.72338, 2.83, 19.69159], [2.864682, 5.467508, 1.963199], [2.822034, 5.467508, 9.839835], [2.779386, 5.467508, 17.716471], [5.603994, 2.637508, 1.975119], [5.561346, 2.637508, 9.851755], [5.518698, 2.637508, 17.728391], [2.75267, 0.192492, 5.913437], [2.710022, 0.192492, 13.790073], [0.013358, 3.022492, 5.901517], [5.63071, 3.022492, 13.778153], [5.588062, 3.022492, 21.654789], [1.020995, 1.733559, 23.108469], [1.033283, 1.729657, 31.113653], [1.045571, 1.725755, 39.118837], [3.717882, 1.069115, 24.161202], [3.73017, 1.065213, 32.166386], [3.742458, 1.061311, 40.17157], [3.832092, 1.070091, 0.499157], [1.713698, 4.588933, 23.162888], [1.725986, 4.585031, 31.168072], [1.738274, 4.581129, 39.173256], [4.410585, 3.92449, 24.215622], [4.422873, 3.920588, 32.220806], [4.435161, 3.916686, 40.22599], [4.524795, 3.925466, 0.553577], [0.626054, 0.18527, 25.699188], [0.638342, 0.181368, 33.704372], [0.65063, 0.177466, 41.709556], [2.051701, 3.143067, 25.668427], [2.063989, 3.139165, 33.673611], [2.076277, 3.135263, 41.678795], [1.019408, 1.700779, 28.196561], [1.031696, 1.696877, 36.201745], [1.043984, 1.692975, 44.206929], [3.766237, 1.060296, 27.200678], [3.778525, 1.056394, 35.205862], [3.790813, 1.052492, 43.211046], [1.677632, 4.59385, 28.128597], [1.68992, 4.589948, 36.133781], [1.702208, 4.586046, 44.138965], [4.42446, 3.953367, 27.132713], [4.436748, 3.949465, 35.137897], [4.449036, 3.945563, 43.143081], [4.805526, 5.472779, 21.624903], [4.817814, 5.468877, 29.630087], [4.830102, 5.464975, 37.635271], [4.84239, 5.461073, 45.640455], [3.392167, 2.511079, 29.660847], [3.404455, 2.507177, 37.666031], [3.416743, 2.503275, 45.671215], [5.54579, -0.000976, 23.662045], [5.558078, -0.004878, 31.667229], [5.570366, -0.00878, 39.672413], [2.71579, 2.829024, 23.662045], [2.728078, 2.825122, 31.667229], [2.740366, 2.82122, 39.672413], [2.83, 2.83, -0.0], [5.551934, -0.002927, 27.664637], [5.564222, -0.006829, 35.669821], [5.57651, -0.010731, 43.675005], [2.721934, 2.827073, 27.664637], [2.734222, 2.823171, 35.669821], [2.74651, 2.819269, 43.675005], [2.786744, 5.359574, 25.684735], [2.799032, 5.355672, 33.689919], [2.81132, 5.35177, 41.695103], [5.471363, 2.610014, 25.677806], [5.483651, 2.606112, 33.68299], [5.495939, 2.60221, 41.688174], [2.644836, 0.298474, 21.639355], [2.657124, 0.294572, 29.644539], [2.669412, 0.29067, 37.649723], [2.6817, 0.286768, 45.654907], [-0.027495, 3.044133, 29.651469], [-0.015207, 3.040231, 37.656653], [-0.002919, 3.036329, 45.661837]]}, "structure_after_relaxing_A": {"symbols": ["O", "O", "O", "O", "O", "O", "O", "O", "O", "O", "O", "O", "O", "O", "O", "O", "O", "O", "O", "O", "O", "O", "O", "O", "O", "O", "O", "O", "O", "O", "O", "O", "O", "In", "In", "In", "Al", "Al", "Al", "Al", "Al", "In", "In", "In", "La", "La", "La", "La", "La", "La", "La", "La", "La", "La", "La", "O", "O", "O", "O", "O", "O", "O", "O", "O", "O", "O", "O", "O", "O", "O", "O", "O", "O", "O", "O", "O", "O", "O", "O", "O", "O", "O", "O", "O", "O", "O", "O", "O", "O", "O", "O", "O", "O", "O", "In", "In", "In", "Sc", "Sc", "Sc", "Sc", "Sc", "Sc", "Sc", "Sc", "Sc", "Sc", "Y", "Y", "Y", "Bi", "Bi", "Bi", "Y", "Y", "Y", "Y", "Bi", "Bi", "Bi"], "cell": [[5.66, 0.0, 0.0], [0.0, 5.66, 0.0], [-0.077346, -0.012682, 47.677597]], "positions": [[1.078976, 1.724019, 47.128465], [1.263485, 1.691485, 7.528021], [1.222327, 1.68841, 15.409096], [3.910717, 1.284522, 8.245992], [3.870183, 1.286115, 16.117366], [1.776894, 4.623994, 47.160389], [1.663987, 4.375478, 7.50728], [1.615566, 4.367669, 15.378118], [4.311219, 3.968515, 8.225251], [4.264917, 3.969082, 16.093264], [0.512382, 0.1422, 2.078396], [0.429791, 0.122972, 9.964597], [0.406229, 0.122975, 17.849793], [2.295742, 2.987453, 1.906316], [2.293589, 2.952972, 9.726993], [2.247888, 2.960591, 17.613572], [1.11277, 1.532844, 4.33604], [1.059393, 1.545478, 12.18431], [1.035036, 1.52773, 20.106159], [4.125248, 1.145612, 3.612233], [4.072161, 1.138515, 11.466339], [4.036284, 1.136924, 19.293425], [1.49231, 4.515504, 4.323536], [1.459895, 4.521485, 12.163568], [1.482466, 4.588597, 20.116737], [4.514311, 4.119905, 3.584835], [4.472663, 4.114522, 11.445598], [4.48357, 4.092358, 19.294229], [5.139033, 5.535421, 5.799033], [5.102265, 5.537028, 13.665311], [3.284818, 2.70864, 6.039218], [3.238467, 2.707028, 13.902914], [3.274694, 2.522146, 21.714079], [0.001085, -0.008265, -0.074782], [5.617352, 0.0, 7.876636], [5.576914, -0.006743, 15.757766], [2.787352, 2.83, 7.876636], [2.74367, 2.832734, 15.751379], [5.649949, -0.008811, 3.951622], [5.596028, 0.0, 11.814954], [5.531903, 0.016516, 19.710748], [2.805998, 2.836746, 3.970797], [2.766028, 2.83, 11.814954], [2.739562, 2.846766, 19.687888], [2.87749, 5.465462, 1.994051], [2.822034, 5.467508, 9.839835], [2.781285, 5.475313, 17.725497], [5.603384, 2.587676, 2.031807], [5.561346, 2.637508, 9.851755], [5.51482, 2.621234, 17.700698], [2.7556, 0.192578, 5.92655], [2.710022, 0.192492, 13.790073], [0.013481, 3.022793, 5.915965], [5.63071, 3.022492, 13.778153], [5.593799, 3.097489, 21.601487], [1.038828, 1.707735, 23.164592], [1.033283, 1.729657, 31.113653], [1.044827, 1.722157, 39.107325], [3.712327, 1.040397, 24.158643], [3.73017, 1.065213, 32.166386], [3.740583, 1.059344, 40.151416], [3.951011, 1.168038, 0.421366], [1.659654, 4.546071, 23.104484], [1.725986, 4.585031, 31.168072], [1.739403, 4.580539, 39.165051], [4.441424, 3.89256, 24.134517], [4.422873, 3.920588, 32.220806], [4.433764, 3.911584, 40.200093], [4.568291, 3.908106, 0.377118], [0.620727, 0.178748, 25.707582], [0.638342, 0.181368, 33.704372], [0.64926, 0.173597, 41.679021], [2.045477, 3.160036, 25.678076], [2.063989, 3.139165, 33.673611], [2.064497, 3.13066, 41.646312], [1.020805, 1.702227, 28.199917], [1.031696, 1.696877, 36.201745], [1.041559, 1.683473, 44.183713], [3.754929, 1.062849, 27.213033], [3.778525, 1.056394, 35.205862], [3.779953, 1.046302, 43.17307], [1.671208, 4.595404, 28.136575], [1.68992, 4.589948, 36.133781], [1.699833, 4.584435, 44.093474], [4.410542, 3.967861, 27.103287], [4.436748, 3.949465, 35.137897], [4.435641, 3.945403, 43.099773], [4.857519, 5.494465, 21.552703], [4.814942, 5.468969, 29.630511], [4.830102, 5.464975, 37.635271], [4.839086, 5.457338, 45.574438], [3.392531, 2.517258, 29.662152], [3.404455, 2.507177, 37.666031], [3.419738, 2.49921, 45.593339], [5.544126, 0.014206, 23.656617], [5.558078, -0.004878, 31.667229], [5.569089, -0.011258, 39.657579], [2.68207, 2.808874, 23.680645], [2.728078, 2.825122, 31.667229], [2.735922, 2.818262, 39.655668], [2.876228, 2.865298, -0.093819], [5.54697, 0.002142, 27.665462], [5.564222, -0.006829, 35.669821], [5.573034, -0.01566, 43.632036], [2.724415, 2.834134, 27.671803], [2.734222, 2.823171, 35.669821], [2.72836, 2.817417, 43.623058], [2.78149, 5.370265, 25.706054], [2.799032, 5.355672, 33.689919], [2.805753, 5.344821, 41.662495], [5.478258, 2.619409, 25.651727], [5.483651, 2.606112, 33.68299], [5.481817, 2.596818, 41.660538], [2.6108, 0.298141, 21.633889], [2.656195, 0.299084, 29.64415], [2.669412, 0.29067, 37.649723], [2.68036, 0.295089, 45.573983], [-0.020366, 3.046133, 29.654602], [-0.015207, 3.040231, 37.656653], [-0.027433, 3.027762, 45.655536]]}}, "run_times": ["r²SCAN relaxation of a strained layer in the DFT code, 4 runs (20 atoms): 57 to 118 s each on 16 vCPUs (Intel Xeon).", "r²SCAN bands and permittivity of a strained layer in the DFT code, 2 runs (20 atoms): 147 to 162 s each on 16 vCPUs (Intel Xeon).", "r²SCAN, HSE06, dielectric-dependent hybrid and spin–orbit levels of a strained layer in the DFT code, 2 runs (20 atoms): 205 to 233 s each on 16 vCPUs (Intel Xeon).", "r²SCAN relaxation of the superlattice (120 atoms): 221 s on 16 vCPUs (Intel Xeon)."]}